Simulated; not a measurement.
{"material": "amorphous Tm₂O₃ on monolayer WS₂", "family": "amorphous insulators on monolayer channels", "design": {"channel": "WS2", "host": "Tm", "guest": null, "share": 0.3, "nitrogen": 0}, "what": "one periodic stack of amorphous Tm₂O₃ and monolayer WS₂, with two interfaces", "formula": "Tm44W12H8O70S24", "method": "A stack is periodic, with one perfect trigonal prismatic sheet of 12 formula units between the two faces of a film of the insulator. The film was melted and quenched alone by the learned potential PET-MAD, with every mass set to 25 u, and four hydrogens on each face, which extra anions balance (two H₂O in an oxide). Restraints kept it within 21 Å, the anions apart, and each hydrogen on an anion near its face. That potential, with D3's dispersion, laid the sheet on the film and set the stack's height. Then r²SCAN+rVV10 relaxed its atoms for up to about eight steps at Γ, and r²SCAN at one other k-point lined up the sheet and the film's middle by the potentials at their atoms. The insulator's edges are medians over 6 cells of the glass alone, which PET-MAD quenched and r²SCAN relaxed. They are from PBE0 with 1/ε∞ of exact exchange, in one snapshot of PET-MAD's zero-point and 300 K vibrations. The sheet is cut from the 2H crystal, as r²SCAN+rVV10 relaxes that. Its edges are the free sheet's in HSE06, each moved as spin–orbit coupling moves r²SCAN's. The code is our DFT code, but for the crystal, the spin–orbit shifts and the glass's ε∞, which are VASP's.", "check_against_measurements": {"summary": "This method failed its check, against 20 barriers for holes by photoemission on MoS₂ and WS₂ of one or more layers. A change of insulator was 1.31 eV off (root mean square), where 0.5 was allowed and predicting no change gives 1.28. The values were 1.0 eV off, and the worst, one each of TiO₂ and ZnO, 2.5 eV. Three changes of channel on silica were 0.95 eV off, against 0.57. Six conduction edges by internal photoemission were from 0.4 eV too low to 1.4 eV too high. These figures are from before hydrogen was tethered to the anions in the melt. The channel's gap, which the barrier for electrons subtracts, is unchecked, as are the density, the permittivity and the bonds.", "properties": {}}, "known_limit": "Where our DFT code holds a lanthanide's 4f shell in the core, it uses pslibrary's PAW files with an added f projector. That projector was set by agreement with VASP, so a repeat in VASP isn't wholly independent.", "caveats": ["The barriers rest on the dipoles of the film's faces, which the potential and the assumed amount of hydrogen set, and the standard errors leave that out. The potential feels no long-range field, and nothing keeps a film unpolarised. So a stack's barriers are for the film's middle, between faces whose own can differ by 2 eV. An insulator that is grown on a sheet may meet it quite differently, and its screening of the sheet's gap isn't included.", "A stack has a gap if r²SCAN gives it over 0.3 eV at its one k-point. The others are averaged in, and the mean is unsound if they are the majority.", "The learned potential treated Tm as Lu. DFT has Tm with its 4f shell in the core, so the edges leave out any 4f levels.", "By our own rule, a cell is partly crystallised if its cations' strongest Bragg peak is over half a perfect crystal's. Glassy ones have 0.15 to 0.4 of it, and some lie between.", "The hybrid's gaps of these glasses can miss those of real films by about 2 eV either way. Silica's is 9.9 eV against a measured 8.9 (Afanas'ev and Stesmans, 2000).", "The quick quench leaves defects in some films, such as molecules of water, or silicon with under four anions."], "this_stack": {"electron_barrier_ev": 2.623, "hole_barrier_ev": 0.943, "r2scan_gap_at_one_k_point_ev": 1.643}, "mean_of_all_stacks": {"electron_barrier_ev": 2.866, "hole_barrier_ev": 0.7, "percent_with_a_gap": 100.0}, "partly_crystallised": false, "strongest_bragg_peak_of_the_cations": 0.465, "closest_pair_across_without_hydrogen": {"atoms": "S–O", "angstrom": 2.63}, "hydrogens_on_no_anion": 0, "oxygens_with_two_or_more_hydrogens": 0, "quench_ps": 15.3, "structure_from_learned_potential": {"lattice_angstrom": [[10.97, 0.0, 0.0], [-5.485, 9.5, 0.0], [0.0, 0.0, 23.559]], "sites_fractional": [["W", 0.1482, 0.663, 0.0677], ["S", 0.8132, 0.3289, 0.0019], ["S", 0.8152, 0.3308, 0.1342], ["W", 0.3131, 0.9936, 0.0686], ["S", 0.9811, 0.6632, 0.0011], ["S", 0.9807, 0.663, 0.1335], ["W", 0.1482, 0.1623, 0.0689], ["S", 0.8144, 0.8328, 0.0023], ["S", 0.812, 0.8274, 0.1331], ["W", 0.315, 0.496, 0.0678], ["S", 0.9826, 0.1624, 0.0029], ["S", 0.9815, 0.1648, 0.1347], ["W", 0.4809, 0.829, 0.068], ["S", 0.1482, 0.4962, 0.0016], ["S", 0.1482, 0.4965, 0.134], ["W", 0.4791, 0.3281, 0.0684], ["S", 0.1479, 0.9965, 0.0018], ["S", 0.1473, 0.9948, 0.1343], ["W", 0.6457, 0.6624, 0.0669], ["S", 0.3133, 0.3278, 0.0018], ["S", 0.3144, 0.3299, 0.1348], ["W", 0.815, 0.9976, 0.0687], ["S", 0.4803, 0.6632, 0.0008], ["S", 0.4813, 0.6629, 0.1342], ["W", 0.6483, 0.1632, 0.0685], ["S", 0.3148, 0.8291, 0.0016], ["S", 0.3147, 0.8283, 0.1347], ["W", 0.8149, 0.4962, 0.0674], ["S", 0.479, 0.1602, 0.0039], ["S", 0.4809, 0.1622, 0.135], ["W", 0.9813, 0.8295, 0.0676], ["S", 0.6456, 0.4934, 0.0015], ["S", 0.648, 0.4967, 0.1332], ["W", 0.9814, 0.33, 0.0679], ["S", 0.6489, 0.9968, 0.0016], ["S", 0.6478, 0.9968, 0.1344], ["Tm", 0.8027, 0.2624, 0.7111], ["O", 0.1179, 0.7012, 0.6278], ["O", 0.9973, 0.9124, 0.6481], ["O", 0.3466, 0.9398, 0.6381], ["O", 0.2508, 0.6737, 0.5041], ["Tm", 0.8018, 0.9933, 0.2755], ["Tm", 0.5408, 0.1771, 0.4823], ["Tm", 0.1925, 0.3521, 0.6813], ["O", 0.5003, 0.7127, 0.7162], ["O", 0.9882, 0.4113, 0.5261], ["Tm", 0.3231, 0.7428, 0.6827], ["O", 0.9903, 0.0145, 0.8682], ["Tm", 0.1678, 0.3674, 0.3319], ["O", 0.2389, 0.044, 0.8226], ["O", 0.5937, 0.8745, 0.2582], ["Tm", 0.0145, 0.2145, 0.8269], ["O", 0.4285, 0.9031, 0.7513], ["Tm", 0.769, 0.2605, 0.851], ["O", 0.778, 0.9728, 0.4623], ["O", 0.9536, 0.2934, 0.8988], ["Tm", 0.9639, 0.8872, 0.5521], ["O", 0.9715, 0.9831, 0.2334], ["Tm", 0.6024, 0.6865, 0.647], ["O", 0.5132, 0.6999, 0.484], ["O", 0.0176, 0.7462, 0.5114], ["Tm", 0.303, 0.2534, 0.7935], ["O", 0.041, 0.1427, 0.3148], ["O", 0.7137, 0.0403, 0.6861], ["O", 0.1882, 0.9988, 0.5616], ["Tm", 0.7476, 0.8692, 0.8671], ["O", 0.619, 0.4206, 0.4957], ["O", 0.8077, 0.8728, 0.3457], ["O", 0.6966, 0.5687, 0.6769], ["O", 0.0187, 0.4332, 0.3127], ["Tm", 0.4556, 0.6793, 0.3006], ["Tm", 0.2265, 0.2018, 0.5334], ["Tm", 0.0089, 0.4773, 0.6122], ["O", 0.9347, 0.3257, 0.7835], ["Tm", 0.3914, 0.8235, 0.4358], ["O", 0.6306, 0.608, 0.2625], ["O", 0.4743, 0.7782, 0.6043], ["O", 0.2654, 0.5754, 0.3803], ["O", 0.3833, 0.4176, 0.7255], ["O", 0.5617, 0.2265, 0.8805], ["Tm", 0.4541, 0.4292, 0.4425], ["O", 0.7454, 0.1292, 0.3216], ["O", 0.8404, 0.5267, 0.5835], ["O", 0.3356, 0.4575, 0.275], ["O", 0.2176, 0.5873, 0.7526], ["O", 0.8119, 0.8764, 0.781], ["O", 0.4674, 0.9558, 0.5135], ["O", 0.2291, 0.8402, 0.3972], ["Tm", 0.2962, 0.0838, 0.3872], ["O", 0.3308, 0.2988, 0.3691], ["Tm", 0.6617, 0.769, 0.4161], ["Tm", 0.1368, 0.6557, 0.3313], ["O", 0.0257, 0.7517, 0.7511], ["O", 0.5317, 0.8353, 0.3726], ["O", 0.7487, 0.0585, 0.8351], ["O", 0.7396, 0.0987, 0.5709], ["Tm", 0.8456, 0.509, 0.4905], ["Tm", 0.8251, 0.3328, 0.3606], ["O", 0.2264, 0.5248, 0.6291], ["O", 0.9726, 0.2781, 0.654], ["O", 0.5446, 0.7502, 0.8356], ["Tm", 0.6174, 0.4141, 0.5911], ["O", 0.9865, 0.5482, 0.4171], ["Tm", 0.2318, 0.0514, 0.6533], ["Tm", 0.0217, 0.7782, 0.4204], ["Tm", 0.775, 0.6363, 0.3336], ["O", 0.4976, 0.52, 0.5906], ["Tm", 0.6267, 0.9054, 0.7618], ["Tm", 0.8822, 0.0619, 0.6303], ["O", 0.9992, 0.1029, 0.5442], ["O", 0.5253, 0.4292, 0.8122], ["O", 0.0864, 0.9972, 0.4279], ["O", 0.3846, 0.1664, 0.725], ["Tm", 0.1318, 0.4871, 0.4531], ["Tm", 0.3906, 0.5714, 0.7898], ["O", 0.9206, 0.4902, 0.6991], ["O", 0.7873, 0.6984, 0.8893], ["O", 0.0992, 0.1508, 0.748], ["O", 0.9905, 0.7295, 0.3287], ["Tm", 0.6657, 0.4763, 0.8763], ["Tm", 0.4324, 0.0663, 0.793], ["Tm", 0.9269, 0.6817, 0.6696], ["O", 0.5472, 0.5717, 0.367], ["Tm", 0.3565, 0.5785, 0.5543], ["Tm", 0.5146, 0.9857, 0.3149], ["O", 0.2345, 0.2348, 0.623], ["Tm", 0.5595, 0.0823, 0.6201], ["Tm", 0.0171, 0.5568, 0.7789], ["Tm", 0.0268, 0.9341, 0.7825], ["O", 0.0099, 0.2693, 0.4185], ["O", 0.4788, 0.06, 0.4007], ["O", 0.3994, 0.1302, 0.2959], ["O", 0.4934, 0.1964, 0.5698], ["O", 0.8425, 0.4849, 0.8441], ["O", 0.7602, 0.8438, 0.5897], ["O", 0.6869, 0.4123, 0.3339], ["Tm", 0.5753, 0.3776, 0.7272], ["Tm", 0.2365, 0.8309, 0.5565], ["Tm", 0.4782, 0.3861, 0.3019], ["O", 0.7961, 0.6723, 0.4282], ["O", 0.3282, 0.7786, 0.2899], ["O", 0.758, 0.2799, 0.4548], ["Tm", 0.8766, 0.1972, 0.4982], ["O", 0.6494, 0.2837, 0.6601], ["Tm", 0.9475, 0.0548, 0.3965], ["O", 0.2272, 0.3731, 0.8331], ["O", 0.2762, 0.4052, 0.4932], ["O", 0.3637, 0.2025, 0.4646], ["Tm", 0.6224, 0.8866, 0.5358], ["O", 0.6443, 0.2393, 0.7739], ["H", 0.6512, 0.6191, 0.2226], ["H", 0.0452, 0.0832, 0.282], ["H", 0.3372, 0.0869, 0.264], ["H", 0.991, 0.9074, 0.2284], ["H", 0.5204, 0.1857, 0.917], ["H", 0.0242, 0.3725, 0.9198], ["H", 0.061, 0.0265, 0.8954], ["H", 0.8752, 0.7208, 0.907]]}, "structure_after_r2scan": {"lattice_angstrom": [[10.97, 0.0, 0.0], [-5.485, 9.5, 0.0], [0.0, 0.0, 23.559]], "sites_fractional": [["W", 0.1029, 0.644, 0.0762], ["S", 0.7715, 0.3108, 0.0086], ["S", 0.7678, 0.3107, 0.1424], ["W", 0.2684, 0.9755, 0.0737], ["S", 0.9375, 0.6439, 0.009], ["S", 0.9346, 0.6439, 0.1421], ["W", 0.1021, 0.142, 0.0758], ["S", 0.7681, 0.8145, 0.0095], ["S", 0.7681, 0.8088, 0.1416], ["W", 0.2693, 0.4767, 0.0761], ["S", 0.9345, 0.1427, 0.0103], ["S", 0.9359, 0.1433, 0.1436], ["W", 0.4355, 0.8101, 0.0755], ["S", 0.1027, 0.4771, 0.0104], ["S", 0.1031, 0.4775, 0.1432], ["W", 0.4335, 0.3092, 0.074], ["S", 0.1015, 0.9769, 0.0077], ["S", 0.1048, 0.9753, 0.1408], ["W", 0.6009, 0.6439, 0.0746], ["S", 0.266, 0.3095, 0.0084], ["S", 0.2693, 0.3089, 0.1421], ["W", 0.7673, 0.9775, 0.0768], ["S", 0.4339, 0.6431, 0.0085], ["S", 0.4362, 0.6443, 0.1426], ["W", 0.6028, 0.1446, 0.0747], ["S", 0.2685, 0.8077, 0.0082], ["S", 0.2696, 0.8116, 0.1421], ["W", 0.7692, 0.4767, 0.0748], ["S", 0.435, 0.1427, 0.0081], ["S", 0.4342, 0.143, 0.1407], ["W", 0.9358, 0.8109, 0.0749], ["S", 0.6021, 0.4767, 0.0075], ["S", 0.6003, 0.4745, 0.1402], ["W", 0.9355, 0.3102, 0.0765], ["S", 0.6025, 0.9768, 0.0086], ["S", 0.5998, 0.9786, 0.1421], ["Tm", 0.8128, 0.2571, 0.7054], ["O", 0.1247, 0.7026, 0.6251], ["O", 0.0266, 0.9342, 0.6751], ["O", 0.349, 0.9382, 0.6361], ["O", 0.2627, 0.6864, 0.4998], ["Tm", 0.8153, 0.996, 0.2712], ["Tm", 0.5576, 0.1876, 0.4812], ["Tm", 0.2027, 0.3767, 0.6875], ["O", 0.519, 0.7151, 0.7153], ["O", 0.0062, 0.4264, 0.5194], ["Tm", 0.3402, 0.7458, 0.6782], ["O", 0.006, 0.0188, 0.8645], ["Tm", 0.177, 0.3688, 0.3245], ["O", 0.2452, 0.0417, 0.8186], ["O", 0.6071, 0.8754, 0.2555], ["Tm", 0.0305, 0.2224, 0.8288], ["O", 0.4463, 0.9041, 0.7468], ["Tm", 0.7763, 0.2593, 0.8473], ["O", 0.8127, 0.9716, 0.4647], ["O", 0.9576, 0.2985, 0.9013], ["Tm", 0.9668, 0.9126, 0.5184], ["O", 0.9701, 0.9438, 0.2369], ["Tm", 0.6349, 0.7107, 0.6457], ["O", 0.5298, 0.7343, 0.4831], ["O", 0.0278, 0.751, 0.5046], ["Tm", 0.315, 0.2565, 0.7929], ["O", 0.0552, 0.1413, 0.3079], ["O", 0.7569, 0.037, 0.6849], ["O", 0.1678, 0.9951, 0.5623], ["Tm", 0.7675, 0.8707, 0.8654], ["O", 0.6287, 0.4209, 0.4947], ["O", 0.8163, 0.8796, 0.3439], ["O", 0.7116, 0.5733, 0.6728], ["O", 0.0294, 0.4354, 0.3032], ["Tm", 0.4669, 0.679, 0.2991], ["Tm", 0.2546, 0.2172, 0.5396], ["Tm", 0.0188, 0.4798, 0.6077], ["O", 0.9416, 0.3231, 0.7812], ["Tm", 0.4112, 0.8438, 0.438], ["O", 0.639, 0.6144, 0.2615], ["O", 0.5017, 0.7944, 0.6049], ["O", 0.2753, 0.5734, 0.3702], ["O", 0.3987, 0.4163, 0.7235], ["O", 0.5833, 0.2462, 0.8868], ["Tm", 0.4627, 0.4259, 0.4393], ["O", 0.7576, 0.1309, 0.3183], ["O", 0.8515, 0.526, 0.5787], ["O", 0.3498, 0.4575, 0.2693], ["O", 0.2306, 0.5739, 0.7457], ["O", 0.8164, 0.8597, 0.7803], ["O", 0.4707, 0.9719, 0.5179], ["O", 0.2497, 0.8498, 0.3884], ["Tm", 0.3092, 0.0868, 0.3859], ["O", 0.3404, 0.2991, 0.3653], ["Tm", 0.6716, 0.774, 0.4146], ["Tm", 0.1509, 0.6588, 0.3222], ["O", 0.0371, 0.7457, 0.7515], ["O", 0.5404, 0.8405, 0.371], ["O", 0.7679, 0.06, 0.8352], ["O", 0.7374, 0.1254, 0.5603], ["Tm", 0.8585, 0.5156, 0.4867], ["Tm", 0.8419, 0.3383, 0.357], ["O", 0.2432, 0.5379, 0.6252], ["O", 0.9874, 0.2881, 0.6507], ["O", 0.5604, 0.7554, 0.8365], ["Tm", 0.6306, 0.4271, 0.5907], ["O", 0.0037, 0.5543, 0.4095], ["Tm", 0.2498, 0.0641, 0.6534], ["Tm", 0.0401, 0.7752, 0.4133], ["Tm", 0.7859, 0.6427, 0.3305], ["O", 0.5232, 0.545, 0.5877], ["Tm", 0.648, 0.9113, 0.7593], ["Tm", 0.9485, 0.077, 0.6343], ["O", 0.0248, 0.1324, 0.5391], ["O", 0.5426, 0.4414, 0.811], ["O", 0.0911, 0.9935, 0.429], ["O", 0.398, 0.1705, 0.7237], ["Tm", 0.153, 0.4988, 0.4476], ["Tm", 0.4157, 0.5754, 0.7893], ["O", 0.9286, 0.4907, 0.6962], ["O", 0.8009, 0.7024, 0.9013], ["O", 0.1115, 0.1722, 0.7506], ["O", 0.0029, 0.7356, 0.3208], ["Tm", 0.681, 0.4841, 0.8757], ["Tm", 0.4385, 0.0607, 0.7883], ["Tm", 0.9447, 0.6901, 0.6681], ["O", 0.5578, 0.5744, 0.3656], ["Tm", 0.377, 0.5976, 0.5518], ["Tm", 0.5258, 0.9872, 0.3134], ["O", 0.2063, 0.2258, 0.6287], ["Tm", 0.5512, 0.0895, 0.6109], ["Tm", 0.0303, 0.5543, 0.7756], ["Tm", 0.034, 0.9367, 0.7703], ["O", 0.0209, 0.2785, 0.4106], ["O", 0.4959, 0.0713, 0.4018], ["O", 0.4136, 0.1324, 0.2943], ["O", 0.4584, 0.2061, 0.5751], ["O", 0.8526, 0.4863, 0.8413], ["O", 0.8041, 0.8691, 0.5858], ["O", 0.6998, 0.4183, 0.33], ["Tm", 0.5918, 0.3844, 0.7258], ["Tm", 0.2282, 0.834, 0.5539], ["Tm", 0.4908, 0.3864, 0.2993], ["O", 0.8127, 0.6823, 0.4254], ["O", 0.3439, 0.7834, 0.2824], ["O", 0.7727, 0.2907, 0.4494], ["Tm", 0.8969, 0.2131, 0.4965], ["O", 0.6574, 0.2851, 0.6562], ["Tm", 0.9632, 0.0628, 0.392], ["O", 0.2461, 0.3815, 0.8352], ["O", 0.2984, 0.419, 0.4915], ["O", 0.3738, 0.2043, 0.4627], ["Tm", 0.6508, 0.9084, 0.5393], ["O", 0.6503, 0.2324, 0.7719], ["H", 0.6606, 0.6414, 0.2224], ["H", 0.0571, 0.0742, 0.2789], ["H", 0.3477, 0.0862, 0.2636], ["H", 0.9921, 0.8752, 0.2523], ["H", 0.5317, 0.1982, 0.9205], ["H", 0.0247, 0.3876, 0.9175], ["H", 0.0929, 0.0233, 0.8762], ["H", 0.898, 0.7291, 0.9077]]}, "definitions": "The barrier for holes is the channel's valence edge less the insulator's, and that for electrons is the insulator's conduction edge less the channel's. By our own rule, the glass's valence edge passes over one filled level for every 20 anions, which in oxides usually puts it 0.2 to 0.7 eV under the highest, and with nitrogen can put it further. Its conduction edge passes over up to as many empty levels that are spread over fewer than ten atoms.", "run_times": ["r²SCAN and HSE06 on the channel in our DFT code, 2 runs (3 to 12 atoms): 22 to 28 s each on 16 vCPUs (AMD EPYC, Intel Xeon).", "melt, quench and vibrations of the glass with PET-MAD, 6 runs (100 atoms): 1,040 to 2,305 s each on 4 vCPUs (AMD EPYC, Intel Xeon).", "r²SCAN relaxation of the glass in our DFT code, 6 runs (100 atoms): 101 to 878 s each on 16 vCPUs (AMD EPYC, Intel Xeon).", "levels of the glass in our DFT code, once with HSE06 and twice with dielectric-dependent PBE0, 6 runs (100 atoms): 205 to 472 s each on 16 vCPUs (AMD EPYC, Intel Xeon).", "melt and quench of the film with PET-MAD, 16 runs (122 atoms): 722 to 2,474 s each on 4 vCPUs (AMD EPYC, Intel Xeon).", "relaxation of the sheet on the film with PET-MAD and D3, 16 runs (158 atoms): 423 to 664 s each on 4 vCPUs (AMD EPYC).", "r²SCAN+rVV10 relaxation of the stack in our DFT code, 16 runs (158 atoms): 76 to 179 s each on 16 vCPUs (AMD EPYC, Intel Xeon)."]}